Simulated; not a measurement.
{"formula": "Rh3Zn8", "space_group": "C2/m", "property": "optical response and colour of a metal", "method": {"name": "r²SCAN", "program": "dft", "known_error": "In our tests on 21 metals, its reflectance near 633 nm missed the measured one by 4 percentage points in the median, but by 19 to 28 in copper, TiN and AuAl₂, and in an earlier test by 38 in VN."}, "notes": ["The spectrum is that of independent particles, without local fields or spin–orbit coupling. The free electrons' damping isn't calculated, but taken as 0.1 eV. The transitions between bands are smeared by 0.1 eV, and their lifetimes, which would smooth peaks and dips, are left out.", "A reflectance is a flat surface's at normal incidence, and the colour is that of its mirror reflection in daylight. They and ε are means over polarisations. The film is free-standing and has that mean ε, and the sunlight is AM1.5G. The sphere is far smaller than the wavelength, and a value for a range is a mean over photon energy. The dip is the lowest clear local minimum from 390 to 750 nm, and its place is only rough.", "The lowest plasmon is taken as the first energy at which ε₁ rises through zero with an ε₂ under 2, or under 5 if that zero is sharp. The strongest peak of energy loss can lie far higher. Over 8 eV ε₁ often grazes zero, so the plasmon can be many eV wide, and another zero could have counted. Its energy hasn't been tested against measurement."], "values": {"unscreened_plasma_energy_of_free_electrons_eV": 5.02, "least_unscreened_plasma_energy_over_polarisations_eV": 3.95, "polarisation_of_plasmon_and_onset": "in the direction in which the crystal conducts best", "lowest_plasmon_eV": 15.29, "interband_onset_eV": null, "reflectance_percent": {"450 nm": 43, "550 nm": 49, "633 nm": 55, "650 nm": 56}, "permittivity_at_633_nm": {"ε1": -3.6, "ε2": 15}, "dip_in_reflectance": {"wavelength_nm": 400, "reflectance_percent": 42}, "interband_ε2": {"0.5 eV": 68, "0.75 eV": 44, "1 eV": 28, "1.25 eV": 23, "1.5 eV": 18, "2 eV": 14, "3 eV": 11, "5 eV": 8.5}, "plasmonic_quality_−ε1/ε2_at_633_nm": 0.24, "colour_CIELAB": {"L*": 76, "a*": 2, "b*": 7, "C*": 7}, "sunlight_absorbed_by_an_opaque_piece_percent": 40, "daylight_through_a_10_nm_film_percent": 33, "width_of_hyperbolic_range_eV": 0.0, "absorption_of_a_small_sphere_in_water_um2_per_um3": {"400 to 700 nm": 19, "700 to 1350 nm": 6.0}, "mean_interband_ε2_from_800_to_2500_nm": 33}, "structure": {"cell": {"a": 8.702, "b": 3.625, "c": 9.654, "beta": 102.58}, "sites": [["Rh", "2a", 0, 0, 0], ["Rh", "4i", 0.0893, 0, 0.6478], ["Zn", "4i", 0.1851, 0, 0.2737], ["Zn", "4i", 0.2714, 0, 0.9092], ["Zn", "4i", 0.3649, 0, 0.54], ["Zn", "4i", 0.4567, 0, 0.1776]], "relaxed_in": "r²SCAN", "starting_structure": "a calculated one from the Alexandria database"}, "ground_state": {"method": "r²SCAN", "program": "dft", "energy_above_hull_meV_per_atom": 48, "magnetic_order": "none"}, "notes_on_the_results": {"notes": ["The free electrons' plasma energy is 5.02 eV (5.5 at 5° from a, 5.5 along b and 4.0 nearly perpendicular to the ab plane). The plasmon is given for light polarised in the direction in which the crystal conducts best. That polarisation's ε₁ first rises through zero at 3.04 eV, but with an ε₂ of 11 that is too damped to count as a plasmon. The lowest zero that is sharp, or has little loss, is the plasmon at 15.29 eV.", "For light polarised in the direction in which the crystal conducts best, the ε₂ of the transitions between bands is already over 1 at 0.3 eV, the lowest energy that is looked at, so no onset is given. A clear window, in which it stays under 1 just above the plasmon, is looked for only where the plasmon lies under 5 eV.", "At 633 nm, depending on the polarisation, the reflectance runs from 53 to 59%, a contrast of 6 points.", "The absorption of a small sphere of it in water has no strong, clear peak between 0.5 and 5 eV, but rises to 60 μm² per μm³ by 5 eV. The sphere's plasmon needs ε₁ near −3.5 and a small ε₂.", "From 2.25 eV to 3.05 eV, ε₁ is negative for one polarisation and positive for another, and that is the widest of several such stretches. But to count as hyperbolic it has to be larger in size than ε₂ in both, and no such range is 0.05 eV wide. Within that stretch it comes nearest at 2.43 eV, where ε is −1.1 + 11i along b and 1.3 + 12i nearly perpendicular to the ab plane."]}, "run_times": {"this_property": ["r²SCAN single point with independent-particle optics (11 atoms, 450 k-points, 225-point k-mesh for the optics, 138 bands, k·p interpolation between the k-points): 49 s on 16 vCPUs (AMD EPYC)."]}}